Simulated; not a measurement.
{"formula": "Ba2SmInTe5", "space_group": "Cmc2_1", "property": "relaxed structure and ground state", "method": {"name": "PBE", "program": "our DFT code", "in_general": "The crystal is relaxed with density functional theory in our DFT code, a plane-wave PAW code, using PBE, a GGA functional, with spin. DFT starts from a learned potential's guess (PET-MAD or PET-OMat) where that lies near the starting structure, and from the starting structure too where the guess goes far. A few collinear magnetic orders are tried wherever a moment survives, and the relaxation keeps the starting symmetry unless such an order lowers it. All this is at 0 K, for perfectly ordered crystals, without zero-point energy, spin–orbit coupling, a Hubbard U or long-range dispersion forces.", "caveats": ["Sm's empty 4f level may really lie below the conduction band, and narrow the gap.", "Holding 4f in the core can leave false steps in formation energy against La and Lu, which keep it in the valence. We haven't measured them in PBE. A frozen 4f shell overstates the lanthanides' contraction. In our r²SCAN tests against measured cells, insulators' volumes were typically 2% too large with Pr or Nd and 1 to 2% too small with Dy to Tm, against 0.5% too large with Y, La or Lu.", "Spin–orbit coupling, which is left out, may narrow this gap. In our tests on 257 tellurides, pooled over methods from PBE and r²SCAN to hybrids and G₀W₀, it took 0.2 eV off the gap in the median, and up to 0.6.", "Our PAW files hold the 4f electrons of Sm in the core, as those of a trivalent ion, so its 4f moments and levels are left out unless a method treats that shell by name."]}, "notes": ["Sm is calculated as trivalent, with its 4f electrons held in the core, so their moment and levels are left out. Its PAW file is pslibrary's, regenerated by Quantum ESPRESSO 7.5's atomic code with an added f projector that was set by agreement with VASP.", "Holding 4f in the core can leave false steps in formation energy against La and Lu, which keep it in the valence. We haven't measured them in PBE. A frozen 4f shell overstates the lanthanides' contraction. In our r²SCAN tests against measured cells, insulators' volumes were typically 2% too large with Pr or Nd and 1 to 2% too small with Dy to Tm, against 0.5% too large with Y, La or Lu. Sm's empty 4f level may really lie below the conduction band, and narrow the gap."], "structure": {"cell": {"a": 4.604, "b": 20.659, "c": 14.281}, "sites": [["Ba", "4a", 0, 0.1192, 0], ["Ba", "4a", 0, 0.1287, 0.3655], ["Sm", "4a", 0, 0.2094, 0.6635], ["In", "4a", 0, 0.4422, 0.2455], ["Te", "4a", 0, 0.0494, 0.627], ["Te", "4a", 0, 0.2916, 0.0166], ["Te", "4a", 0, 0.3106, 0.3191], ["Te", "4a", 0, 0.3567, 0.6804], ["Te", "4a", 0, 0.4968, 0.9182]], "relaxed_in": "PBE", "starting_structure": "a measured one from the Crystallography Open Database", "before_relaxation": {"space_group": "Cmc2_1", "cell": {"a": 4.535, "b": 20.151, "c": 14.086}, "sites": [["Ba", "4a", 0, 0.1184, 0], ["Ba", "4a", 0, 0.1293, 0.3657], ["Sm", "4a", 0, 0.2089, 0.6646], ["In", "4a", 0, 0.444, 0.2475], ["Te", "4a", 0, 0.0476, 0.631], ["Te", "4a", 0, 0.2924, 0.0178], ["Te", "4a", 0, 0.3107, 0.3205], ["Te", "4a", 0, 0.3584, 0.6809], ["Te", "4a", 0, 0.496, 0.9199]]}}, "values": {"volume_Å3_per_atom": 37.73, "density_g_per_cm3": 5.76, "formation_energy_eV_per_atom": -1.325, "band_gap_eV": 0.68, "least_direct_gap_eV": 0.68, "magnetic_order_without_4f_moments": "none"}, "measured": ["Measured at 153 K: a = 4.535 Å, b = 20.151 Å and c = 14.086 Å (Yin et al., Inorganic Chemistry, 2012; COD 4330902). The relaxed volume is 5.5% larger. In the measured cell, the relaxed fractional coordinates put every atom within 0.06 Å of its measured place."], "notes_on_the_results": {"notes": ["Relaxed Ba₂SmInTe₅: space group Cmc2_1, 18 atoms in the primitive cell, 37.73 Å³ per atom, 5.76 g/cm³", "Neighbours: Ba1 and Ba2 have 8 Te at 3.49 to 4.08 Å. Sm has 6 Te at 3.05 to 3.35 Å [SmTe₆ octahedron, angles 84 to 95°]. In has 4 Te (1 at 2.77, 2 at 2.86 and 1 at 2.92 Å) [InTe₄, with angles of 96, 106, 107 and 120°]. Te1 has 2 In at 2.86 Å (107° apart), 1 Sm at 3.35 Å and 2 Ba at 3.93 and 4.08 Å. Te2 has 2 Sm at 3.11 Å (95° apart) and 3 Ba (2 at 3.56 and 1 at 3.57 Å). Te3 has 1 In at 2.92 Å, 2 Sm at 3.23 Å and 3 Ba (2 at 3.75 and 1 at 3.82 Å). Te4 has 1 Sm at 3.05 Å and 4 Ba (2 at 3.49 and 2 at 3.52 Å). Te5 has 1 In at 2.77 Å and 4 Ba (2 at 3.55 and 2 at 3.61 Å).", "Formation energy: −1.325 eV per atom, from bcc Ba (space group Im-3m), rhombohedral Sm (space group R-3m), tetragonal In (space group I4/mmm) and trigonal Te (space group P3_121).", "Magnetism: no moments survive from a start with parallel spins. Sm's 4f moment is left out, since its 4f electrons are held in the core.", "Band gap (PBE): 0.68 eV, direct, at Γ. Spin–orbit coupling, which is left out, may narrow this gap. In our tests on 257 tellurides, pooled over methods from PBE and r²SCAN to hybrids and G₀W₀, it took 0.2 eV off the gap in the median, and up to 0.6."]}, "run_times": {"this_calculation": ["The learned potential PET-OMat, first guess at the structure, which DFT may not use (18 atoms): 9 s on 4 vCPUs (AMD EPYC).", "Our DFT code, PBE single point, 2 runs (18 atoms): 90 s (20 k-points, spin-polarised) and 91 s (80 k-points) on 4 vCPUs (AMD EPYC).", "Our DFT code, PBE relaxation, 2 runs (18 atoms): 40 s (81 k-points, 2 steps) and 2.5 min (40 k-points, 7 steps) on 16 vCPUs.", "Our DFT code, PBE single point with band energies (18 atoms, 40 k-points, bands at 66 k-points): 53 s on 16 vCPUs (AMD EPYC).", "Our DFT code, PBE single point with band energies (18 atoms, 40 k-points, bands at 16 k-points): 1.9 min on 4 vCPUs (AMD EPYC).", "Together these used 85 vCPU-minutes."]}}